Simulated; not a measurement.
{"formula": "Ba2GaAsTe5", "space_group": "Pnma", "property": "electric field gradients and quadrupole couplings", "method": {"name": "r²SCAN+rVV10", "program": "dft", "known_error": "In our tests on 74 crystals, 83 quadrupole couplings of various elements lay typically 10% from the measured ones, and within 25% four times in five, though small ones can be far off."}, "notes": ["The gradients are for atoms at rest. Vzz is the tensor's principal value of largest size. A coupling is the size of eQVzz/h, for the isotope's tabulated quadrupole moment Q (Stone, IAEA, INDC(NDS)-0833, 2021). A site's number counts its element's sites in the structure's order.", "Spin–orbit coupling is left out, which can move the gradients at and beside Te. In our tests it moved some heavy elements' by next to nothing, and Bi's in Bi₂Se₃ by over half.", "The remaining notes are on the crystal's structure and ground state.", "The gap in r²SCAN+rVV10 is typically 20 to 30% too narrow, by our tests.", "With spin–orbit coupling a gap in r²SCAN+rVV10 is usually too narrow, so it needn't be nearer the real one than the gap without."], "caution": "The crystal's structure or ground state is in some doubt; see the notes after the results.", "structure": {"cell": {"a": 13.58, "b": 9.47, "c": 9.775}, "sites": [["Ba", "8d", 0.1745, 0.0069, 0.1296], ["Ga", "4c", 0.4017, 0.25, 0.3394], ["As", "4c", 0.4629, 0.25, 0.992], ["Te", "4c", 0.0121, 0.25, 0.9453], ["Te", "4c", 0.2161, 0.25, 0.4017], ["Te", "4c", 0.2834, 0.25, 0.8928], ["Te", "8d", 0.0563, 0.5377, 0.6721]], "relaxed_in": "r²SCAN+rVV10", "starting_structure": "a guess, made by putting other elements into another crystal's structure, and relaxing or resizing it with learned potentials"}, "values": {"sites": {"Ba": {"Vzz_1e21_V_per_m2": -1.98, "asymmetry": 0.62, "isotope": "137Ba", "quadrupole_coupling_size_MHz": 11.3, "highest_NQR_line_MHz": 6.0}, "Ga": {"Vzz_1e21_V_per_m2": 2.88, "asymmetry": 0.78, "isotope": "69Ga", "quadrupole_coupling_size_MHz": 11.9, "highest_NQR_line_MHz": 6.53}, "As": {"Vzz_1e21_V_per_m2": -9.93, "asymmetry": 0.5, "Vzz_axis": "at 48° to its shortest bond (to Te)", "isotope": "75As", "quadrupole_coupling_size_MHz": 74.7, "highest_NQR_line_MHz": 38.9}, "Te1": {"Vzz_1e21_V_per_m2": 32.3, "asymmetry": 0.16}, "Te2": {"Vzz_1e21_V_per_m2": 34.8, "asymmetry": 0.1}, "Te3": {"Vzz_1e21_V_per_m2": 60.9, "asymmetry": 0.04}, "Te4": {"Vzz_1e21_V_per_m2": -48.3, "asymmetry": 0.8}}}, "ground_state": {"method": "r²SCAN+rVV10", "program": "dft", "energy_above_hull_meV_per_atom": 0, "magnetic_order": "none"}, "notes_on_the_results": {"notes": ["By Löwdin's projections, As's p orbital along the axis of Vzz holds 1.13 electrons, and the two across it 0.96 each on average. These counts move charge from anions to cations, so they compare only between sites with like neighbours, and to about 0.03 electron. In our tests an imbalance of under 0.2 electron followed the gradient poorly.", "The remaining notes are on the crystal's structure and ground state.", "The ground state's band edges weren't searched for again with spin–orbit coupling, so its gap with that may be too wide."]}, "run_times": {"this_property": ["r²SCAN+rVV10 single point with electric field gradients (36 atoms, 36 k-points): 24 s on 16 vCPUs (AMD EPYC).", "r²SCAN+rVV10 single point (36 atoms, 36 k-points): 80 s on 16 vCPUs (Intel Xeon).", "Together these used 28 vCPU-minutes."]}}